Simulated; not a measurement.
{"formula": "SrRuIn4", "space_group": "Cmcm", "property": "plasma frequency and Fermi velocity", "method": {"name": "r²SCAN", "program": "The DFT code and BoltzTraP2 26.3.1", "known_error": "In our tests on 28 metals, its plasma frequencies missed the measured ones by 13% in the median and were mostly too high, most of all in the magnets Fe and FeSn, at 1.7 and 2.6 times the measured."}, "notes": ["BoltzTraP2 interpolated the bands from 855 irreducible k-points. The sums over the Fermi surface are at 300 K, without spin–orbit coupling. The plasma frequency is Drude's, unscreened. All electrons are taken to have one mean free path λ, which isn't calculated. Correlations that make electrons heavier are left out."], "values": {"plasma_frequency_eV": 3.97, "rms_fermi_velocity_1e5_m_per_s": 4.65, "resistivity_times_mean_free_path_1e-16_ohm_m2": 15.6, "lowest_plasma_frequency_eV": 3.41, "highest_plasma_frequency_eV": 4.68, "resistivity_times_mean_free_path_along_best_axis_1e-16_ohm_m2": 11.3, "resistivity_times_mean_free_path_along_worst_axis_1e-16_ohm_m2": 19.9}, "structure": {"cell": {"a": 4.515, "b": 17.474, "c": 7.455}, "sites": [["Sr", "4c", 0, 0.3772, 0.25], ["Ru", "4c", 0, 0.7256, 0.25], ["In", "4a", 0, 0, 0], ["In", "4c", 0, 0.5736, 0.25], ["In", "8f", 0, 0.1879, 0.0504]], "relaxed_in": "r²SCAN", "starting_structure": "a calculated one from the Alexandria database"}, "ground_state": {"method": "r²SCAN", "program": "dft", "energy_above_hull_meV_per_atom": 123, "magnetic_order": "none"}, "notes_on_the_results": {"notes": ["The plasma frequency is 4.68 eV along a, 3.71 along c and 3.41 along b, with a root mean square of 3.97. On their own k-mesh, these sums have 0.69 states per eV and atom at the Fermi level.", "The resistivity times λ is 11.3 × 10⁻¹⁶ Ω m² along a, 18.4 along c and 19.9 along b, with a harmonic mean of 15.6."]}, "run_times": {"this_property": ["r²SCAN single point with band energies, 7 runs (12 atoms, 162 k-points): from 12 s (bands at 70 k-points) to 78 s (bands at 855 k-points) on 16 vCPUs (Intel Xeon), summing to 4.1 min.", "BoltzTraP2, band interpolation and Boltzmann transport, 4 runs (12 atoms, 9 bands): from 4 s (70 irreducible k-points) to 14 s (855 irreducible k-points) on 4 vCPUs (Intel Xeon), summing to 28 s.", "Together these used 67 vCPU-minutes."]}}